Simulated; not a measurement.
{"material": "Si₀.₇₁₈₇₅Ge₀.₂₈₁₂₅/Si on Si(110)", "family": "junctions of silicon, germanium and tin", "design": {"substrate": "Si", "face": "110", "first": "Si0.71875Ge0.28125", "second": "Si"}, "junction": "Si₀.₇₁₈₇₅Ge₀.₂₈₁₂₅/Si on Si(110)", "substrate": "Si", "face": "110", "method": "VASP. Each layer is strained to the substrate's lattice and relaxed in r²SCAN+rVV10. Its band edges are HSE06's, plus the shift that spin–orbit coupling gives the valence edge in r²SCAN. A superlattice of the two, relaxed in r²SCAN, lines them up. An alloy's conduction edge is the centre of its lowest unfolded valley. Its valence edge comes from the centre of its cell's three top levels, split again by the standard three-band formula, with its parents' calculated splitting under this strain and the cell's own strength of spin–orbit coupling.", "check_against_measurements": {"summary": "Against 19 measured junctions on (001), the barrier for holes missed by 0.10 eV on average, which passed narrowly. Most were measured by only one laboratory each, 17 have pure silicon as one side, and only three differ in tin, by up to 10%. The four barriers for electrons all join silicon to alloys with at most 35% germanium, so those in germanium-rich or tin alloys are unchecked, as are junctions of germanium with its tin alloys, the (110) face and the gaps.", "properties": {"barrier for holes": {"bar": "met", "least_change_taken_as_resolved": "0.2 eV"}, "barrier for electrons": {"bar": "missed, with only four measured junctions against the six needed, though those were 0.05 eV off on average", "least_change_taken_as_resolved": "0.2 eV"}}}, "limits": "The atoms are at rest and the interfaces abrupt. Each layer is taken as coherent and uniform, whether or not it could be grown so. This method's gaps are mostly too small, by up to about 0.3 eV in cubic III–V compounds, 0.5 in cubic II–VI ones and 0.9 in ZnO, so it can close a narrow gap that is really open. Against the centre of the top levels in cells of 256 atoms, in r²SCAN without spin–orbit coupling, an alloy's valence edge was mostly within 0.04 eV, but up to 0.12 too low in alloys of very unlike anions, whose highest, partly localised level lay up to 0.18 above it. The small cell also mixes the valleys, so the conduction edge can lie 0.3 eV above the cell's lowest level, and is then uncertain by about 0.1.", "definition": "A barrier is the step in energy that a carrier meets in passing from the first layer into the second, as the mean of the superlattice's two interfaces. For electrons it is the second layer's conduction edge less the first's, and for holes the first layer's valence edge less the second's.", "barriers_eV": {"HSE06": {"electrons": -0.061, "holes": 0.293}, "HSE06 with spin–orbit coupling": {"electrons": -0.061, "holes": 0.308}}, "alignment_as_calculated": "of type II, with electrons in the second layer and holes in the first, whose edges lie 0.81 eV apart, though its smaller barrier is near enough to zero for the method's error to change the type", "first_layer": {"material": "Si0.71875Ge0.28125", "cell": "one special quasirandom structure of 32 atoms", "unstrained_a_by_Vegards_law_A": 5.493, "mean_strain_in_plane_percent": -1.11, "strain_along_growth_axis_percent": 0.35, "mean_tensile_stress_in_plane_GPa": -2.2, "mean_bond_lengths_A": {"Ge–Ge": 2.411, "Si–Ge": 2.381, "Si–Si": 2.344}, "band_gap_eV": {"HSE06": 0.906, "HSE06 with spin–orbit coupling": 0.876}, "HSE06_valleys_above_conduction_edge_eV": {"Δ": [0.11, 0.11, 0.0], "X": [0.21, 0.2, 0.05], "L": [0.99, 0.99, 0.79, 0.8], "Γ": [2.08]}, "splitting_of_top_two_valence_bands_from_its_parents_under_this_strain_eV": 0.063, "small_cells_own_highest_level_above_the_valence_edge_eV": -0.01, "structure_before_relaxing": {"cell_A": [[7.682, 0.0, 0.0], [0.0, 10.864, 0.0], [0.0, 0.0, 7.82]], "symbols": ["Si", "Si", "Si", "Si", "Ge", "Si", "Si", "Si", "Ge", "Si", "Si", "Ge", "Ge", "Ge", "Ge", "Si", "Si", "Si", "Si", "Si", "Si", "Si", "Ge", "Si", "Si", "Ge", "Si", "Si", "Si", "Si", "Ge", "Si"], "positions_A": [[0.0, 0.0, 0.978], [0.0, 1.358, 2.933], [1.92, 2.716, 2.933], [1.92, 4.074, 0.978], [0.0, 0.0, 4.888], [0.0, 1.358, 6.843], [1.92, 2.716, 6.843], [1.92, 4.074, 4.888], [0.0, 5.432, 0.978], [0.0, 6.79, 2.933], [1.92, 8.148, 2.933], [1.92, 9.506, 0.978], [0.0, 5.432, 4.888], [0.0, 6.79, 6.843], [1.92, 8.148, 6.843], [1.92, 9.506, 4.888], [3.841, 0.0, 0.978], [3.841, 1.358, 2.933], [5.762, 2.716, 2.933], [5.762, 4.074, 0.978], [3.841, 0.0, 4.888], [3.841, 1.358, 6.843], [5.762, 2.716, 6.843], [5.762, 4.074, 4.888], [3.841, 5.432, 0.978], [3.841, 6.79, 2.933], [5.762, 8.148, 2.933], [5.762, 9.506, 0.978], [3.841, 5.432, 4.888], [3.841, 6.79, 6.843], [5.762, 8.148, 6.843], [5.762, 9.506, 4.888]]}, "structure_after_relaxing": {"cell_A": [[7.682, 0.0, 0.0], [0.0, 10.864, 0.0], [0.0, 0.0, 7.795]], "symbols": ["Si", "Si", "Si", "Si", "Ge", "Si", "Si", "Si", "Ge", "Si", "Si", "Ge", "Ge", "Ge", "Ge", "Si", "Si", "Si", "Si", "Si", "Si", "Si", "Ge", "Si", "Si", "Ge", "Si", "Si", "Si", "Si", "Ge", "Si"], "positions_A": [[-0.021, 0.037, 0.981], [-0.003, 1.39, 2.902], [1.935, 2.711, 2.919], [1.948, 4.038, 0.978], [0.003, 0.017, 4.864], [0.019, 1.358, 6.841], [1.928, 2.708, 6.825], [1.944, 4.032, 4.869], [0.004, 5.413, 1.012], [-0.001, 6.827, 2.928], [1.909, 8.158, 2.944], [1.924, 9.531, 1.004], [-0.0, 5.406, 4.834], [-0.004, 6.779, 6.817], [1.958, 8.158, 6.798], [1.948, 9.512, 4.843], [3.861, 0.035, 0.987], [3.843, 1.357, 2.925], [5.746, 2.717, 2.923], [5.734, 4.06, 1.002], [3.839, 0.015, 4.857], [3.822, 1.328, 6.818], [5.755, 2.717, 6.821], [5.737, 4.052, 4.845], [3.837, 5.412, 0.962], [3.841, 6.778, 2.924], [5.772, 8.179, 2.921], [5.757, 9.537, 0.999], [3.841, 5.405, 4.885], [3.846, 6.733, 6.821], [5.724, 8.181, 6.824], [5.735, 9.517, 4.848]]}}, "second_layer": {"material": "Si", "cell": "four atoms", "unstrained_a_by_Vegards_law_A": 5.432, "mean_strain_in_plane_percent": 0.0, "strain_along_growth_axis_percent": -0.0, "mean_tensile_stress_in_plane_GPa": 0.0, "mean_bond_lengths_A": {"Si–Si": 2.352}, "band_gap_eV": {"HSE06": 1.138, "HSE06 with spin–orbit coupling": 1.123}, "HSE06_valleys_above_conduction_edge_eV": {"Δ": [-0.0, -0.0, 0.0], "X": [0.15, 0.15, 0.15], "L": [1.1, 1.1, 1.1, 1.1], "Γ": [2.18]}, "r2SCAN_splitting_of_top_two_valence_bands_eV": 0.0, "structure_before_relaxing": {"cell_A": [[3.841, 0.0, 0.0], [0.0, 5.432, 0.0], [0.0, 0.0, 3.841]], "symbols": ["Si", "Si", "Si", "Si"], "positions_A": [[0.0, 0.0, 0.96], [0.0, 1.358, 2.881], [1.92, 2.716, 2.881], [1.92, 4.074, 0.96]]}, "structure_after_relaxing": {"cell_A": [[3.841, 0.0, 0.0], [0.0, 5.432, 0.0], [0.0, 0.0, 3.841]], "symbols": ["Si", "Si", "Si", "Si"], "positions_A": [[0.0, 0.0, 0.96], [0.0, 1.358, 2.881], [1.92, 2.716, 2.881], [1.92, 4.074, 0.96]]}}, "superlattice_before_relaxing": {"cell_A": [[7.682, 0.0, 0.0], [0.0, 10.864, 0.0], [0.0, 0.0, 30.954]], "symbols": ["Si", "Si", "Si", "Si", "Ge", "Si", "Si", "Si", "Ge", "Si", "Si", "Ge", "Ge", "Ge", "Ge", "Si", "Si", "Si", "Si", "Si", "Si", "Si", "Ge", "Si", "Si", "Ge", "Si", "Si", "Si", "Si", "Ge", "Si", "Si", "Si", "Si", "Si", "Ge", "Si", "Si", "Si", "Ge", "Si", "Si", "Ge", "Ge", "Ge", "Ge", "Si", "Si", "Si", "Si", "Si", "Si", "Si", "Ge", "Si", "Si", "Ge", "Si", "Si", "Si", "Si", "Ge", "Si", "Si", "Si", "Si", "Si", "Si", "Si", "Si", "Si", "Si", "Si", "Si", "Si", "Si", "Si", "Si", "Si", "Si", "Si", "Si", "Si", "Si", "Si", "Si", "Si", "Si", "Si", "Si", "Si", "Si", "Si", "Si", "Si", "Si", "Si", "Si", "Si", "Si", "Si", "Si", "Si", "Si", "Si", "Si", "Si", "Si", "Si", "Si", "Si", "Si", "Si", "Si", "Si", "Si", "Si", "Si", "Si", "Si", "Si", "Si", "Si", "Si", "Si", "Si", "Si"], "positions_A": [[7.661, 0.037, 0.981], [7.679, 1.39, 2.902], [1.935, 2.711, 2.919], [1.948, 4.038, 0.978], [0.003, 0.017, 4.864], [0.019, 1.358, 6.841], [1.928, 2.708, 6.825], [1.944, 4.032, 4.869], [0.004, 5.413, 1.012], [7.681, 6.827, 2.928], [1.909, 8.158, 2.944], [1.924, 9.531, 1.004], [7.682, 5.406, 4.834], [7.678, 6.779, 6.817], [1.958, 8.158, 6.798], [1.948, 9.512, 4.843], [3.861, 0.035, 0.987], [3.843, 1.357, 2.925], [5.746, 2.717, 2.923], [5.734, 4.06, 1.002], [3.839, 0.015, 4.857], [3.822, 1.328, 6.818], [5.755, 2.717, 6.821], [5.737, 4.052, 4.845], [3.837, 5.412, 0.962], [3.841, 6.778, 2.924], [5.772, 8.179, 2.921], [5.757, 9.537, 0.999], [3.841, 5.405, 4.885], [3.846, 6.733, 6.821], [5.724, 8.181, 6.824], [5.735, 9.517, 4.848], [7.661, 0.037, 8.776], [7.679, 1.39, 10.697], [1.935, 2.711, 10.714], [1.948, 4.038, 8.773], [0.003, 0.017, 12.66], [0.019, 1.358, 14.636], [1.928, 2.708, 14.62], [1.944, 4.032, 12.664], [0.004, 5.413, 8.808], [7.681, 6.827, 10.723], [1.909, 8.158, 10.739], [1.924, 9.531, 8.799], [7.682, 5.406, 12.629], [7.678, 6.779, 14.612], [1.958, 8.158, 14.593], [1.948, 9.512, 12.638], [3.861, 0.035, 8.782], [3.843, 1.357, 10.72], [5.746, 2.717, 10.718], [5.734, 4.06, 8.797], [3.839, 0.015, 12.652], [3.822, 1.328, 14.613], [5.755, 2.717, 14.616], [5.737, 4.052, 12.64], [3.837, 5.412, 8.757], [3.841, 6.778, 10.719], [5.772, 8.179, 10.716], [5.757, 9.537, 8.794], [3.841, 5.405, 12.68], [3.846, 6.733, 14.616], [5.724, 8.181, 14.619], [5.735, 9.517, 12.643], [0.0, 0.0, 16.55], [0.0, 1.358, 18.471], [1.92, 2.716, 18.471], [1.92, 4.074, 16.55], [0.0, 0.0, 20.391], [0.0, 1.358, 22.312], [1.92, 2.716, 22.312], [1.92, 4.074, 20.391], [0.0, 0.0, 24.232], [0.0, 1.358, 26.153], [1.92, 2.716, 26.153], [1.92, 4.074, 24.232], [0.0, 0.0, 28.073], [0.0, 1.358, 29.994], [1.92, 2.716, 29.994], [1.92, 4.074, 28.073], [0.0, 5.432, 16.55], [0.0, 6.79, 18.471], [1.92, 8.148, 18.471], [1.92, 9.506, 16.55], [0.0, 5.432, 20.391], [0.0, 6.79, 22.312], [1.92, 8.148, 22.312], [1.92, 9.506, 20.391], [0.0, 5.432, 24.232], [0.0, 6.79, 26.153], [1.92, 8.148, 26.153], [1.92, 9.506, 24.232], [0.0, 5.432, 28.073], [0.0, 6.79, 29.994], [1.92, 8.148, 29.994], [1.92, 9.506, 28.073], [3.841, 0.0, 16.55], [3.841, 1.358, 18.471], [5.762, 2.716, 18.471], [5.762, 4.074, 16.55], [3.841, 0.0, 20.391], [3.841, 1.358, 22.312], [5.762, 2.716, 22.312], [5.762, 4.074, 20.391], [3.841, 0.0, 24.232], [3.841, 1.358, 26.153], [5.762, 2.716, 26.153], [5.762, 4.074, 24.232], [3.841, 0.0, 28.073], [3.841, 1.358, 29.994], [5.762, 2.716, 29.994], [5.762, 4.074, 28.073], [3.841, 5.432, 16.55], [3.841, 6.79, 18.471], [5.762, 8.148, 18.471], [5.762, 9.506, 16.55], [3.841, 5.432, 20.391], [3.841, 6.79, 22.312], [5.762, 8.148, 22.312], [5.762, 9.506, 20.391], [3.841, 5.432, 24.232], [3.841, 6.79, 26.153], [5.762, 8.148, 26.153], [5.762, 9.506, 24.232], [3.841, 5.432, 28.073], [3.841, 6.79, 29.994], [5.762, 8.148, 29.994], [5.762, 9.506, 28.073]]}, "superlattice_after_relaxing": {"cell_A": [[7.682, 0.0, 0.0], [0.0, 10.864, 0.0], [0.0, 0.0, 30.954]], "symbols": ["Si", "Si", "Si", "Si", "Ge", "Si", "Si", "Si", "Ge", "Si", "Si", "Ge", "Ge", "Ge", "Ge", "Si", "Si", "Si", "Si", "Si", "Si", "Si", "Ge", "Si", "Si", "Ge", "Si", "Si", "Si", "Si", "Ge", "Si", "Si", "Si", "Si", "Si", "Ge", "Si", "Si", "Si", "Ge", "Si", "Si", "Ge", "Ge", "Ge", "Ge", "Si", "Si", "Si", "Si", "Si", "Si", "Si", "Ge", "Si", "Si", "Ge", "Si", "Si", "Si", "Si", "Ge", "Si", "Si", "Si", "Si", "Si", "Si", "Si", "Si", "Si", "Si", "Si", "Si", "Si", "Si", "Si", "Si", "Si", "Si", "Si", "Si", "Si", "Si", "Si", "Si", "Si", "Si", "Si", "Si", "Si", "Si", "Si", "Si", "Si", "Si", "Si", "Si", "Si", "Si", "Si", "Si", "Si", "Si", "Si", "Si", "Si", "Si", "Si", "Si", "Si", "Si", "Si", "Si", "Si", "Si", "Si", "Si", "Si", "Si", "Si", "Si", "Si", "Si", "Si", "Si", "Si"], "positions_A": [[7.657, 0.033, 0.975], [7.679, 1.388, 2.894], [1.935, 2.712, 2.911], [1.942, 4.055, 0.981], [0.003, 0.017, 4.857], [0.021, 1.355, 6.836], [1.928, 2.706, 6.821], [1.946, 4.025, 4.864], [0.0, 5.443, 0.968], [7.68, 6.826, 2.912], [1.91, 8.158, 2.929], [1.917, 9.515, 0.969], [7.683, 5.399, 4.818], [7.678, 6.774, 6.806], [1.96, 8.157, 6.789], [1.949, 9.512, 4.831], [3.866, 0.019, 0.977], [3.844, 1.35, 2.911], [5.746, 2.718, 2.903], [5.74, 4.056, 0.971], [3.839, 0.018, 4.851], [3.822, 1.325, 6.813], [5.756, 2.715, 6.813], [5.736, 4.047, 4.832], [3.841, 5.417, 0.951], [3.843, 6.773, 2.92], [5.772, 8.177, 2.917], [5.765, 9.512, 0.979], [3.84, 5.401, 4.881], [3.847, 6.73, 6.815], [5.724, 8.179, 6.815], [5.734, 9.518, 4.839], [7.661, 0.034, 8.771], [7.679, 1.388, 10.69], [1.936, 2.708, 10.706], [1.95, 4.036, 8.767], [0.003, 0.017, 12.652], [0.025, 1.351, 14.633], [1.927, 2.713, 14.608], [1.944, 4.029, 12.652], [0.005, 5.411, 8.804], [7.681, 6.825, 10.725], [1.909, 8.155, 10.741], [1.924, 9.528, 8.797], [7.684, 5.407, 12.638], [7.682, 6.763, 14.643], [1.957, 8.17, 14.617], [1.946, 9.507, 12.643], [3.862, 0.032, 8.777], [3.844, 1.353, 10.715], [5.746, 2.716, 10.713], [5.733, 4.058, 8.79], [3.838, 0.012, 12.647], [3.816, 1.325, 14.607], [5.756, 2.711, 14.617], [5.738, 4.049, 12.639], [3.837, 5.411, 8.753], [3.842, 6.774, 10.717], [5.773, 8.178, 10.709], [5.758, 9.534, 8.787], [3.839, 5.403, 12.679], [3.841, 6.734, 14.614], [5.726, 8.171, 14.608], [5.737, 9.513, 12.635], [0.005, 0.004, 16.557], [0.0, 1.36, 18.479], [1.921, 2.715, 18.479], [1.927, 4.057, 16.549], [-0.001, 0.0, 20.398], [-0.0, 1.361, 22.317], [1.921, 2.718, 22.316], [1.92, 4.08, 20.396], [0.0, 0.003, 24.238], [0.0, 1.36, 26.16], [1.92, 2.719, 26.162], [1.92, 4.075, 24.239], [-0.001, 0.001, 28.08], [-0.005, 1.365, 29.997], [1.922, 2.712, 30.006], [1.921, 4.076, 28.086], [0.004, 5.403, 16.593], [0.002, 6.791, 18.486], [1.92, 8.149, 18.485], [1.928, 9.522, 16.584], [-0.001, 5.437, 20.405], [-0.0, 6.794, 22.322], [1.921, 8.15, 22.32], [1.92, 9.507, 20.402], [-0.0, 5.433, 24.236], [0.0, 6.792, 26.151], [1.92, 8.151, 26.152], [1.921, 9.51, 24.236], [-0.002, 5.432, 28.066], [-0.004, 6.806, 29.965], [1.922, 8.138, 29.971], [1.923, 9.51, 28.069], [3.836, 0.016, 16.562], [3.841, 1.366, 18.484], [5.761, 2.715, 18.489], [5.755, 4.078, 16.581], [3.841, -0.002, 20.397], [3.841, 1.359, 22.317], [5.761, 2.718, 22.32], [5.762, 4.079, 20.403], [3.841, 0.004, 24.239], [3.84, 1.362, 26.159], [5.761, 2.717, 26.158], [5.761, 4.075, 24.239], [3.841, 0.004, 28.079], [3.845, 1.36, 30.0], [5.76, 2.721, 29.994], [5.76, 4.078, 28.075], [3.837, 5.427, 16.561], [3.839, 6.795, 18.474], [5.762, 8.15, 18.474], [5.754, 9.531, 16.571], [3.842, 5.436, 20.395], [3.841, 6.792, 22.317], [5.761, 8.15, 22.321], [5.762, 9.505, 20.398], [3.841, 5.433, 24.237], [3.84, 6.793, 26.155], [5.761, 8.15, 26.16], [5.761, 9.509, 24.24], [3.842, 5.434, 28.074], [3.845, 6.789, 29.996], [5.759, 8.159, 30.004], [5.759, 9.511, 28.08]]}, "run_times": ["r²SCAN+rVV10 relaxation of a strained layer in VASP, 2 runs (4 to 32 atoms): 40 to 1,033 s each on 16 vCPUs (AMD EPYC, Intel Xeon).", "r²SCAN and HSE06 levels of a strained layer in VASP, 2 runs (4 to 32 atoms): 31 to 1,113 s each on 16 vCPUs (AMD EPYC, Intel Xeon).", "r²SCAN levels of a strained layer, without and with spin–orbit coupling, in VASP, 2 runs (4 to 32 atoms): 21 to 457 s each on 16 vCPUs (AMD EPYC, Intel Xeon).", "r²SCAN relaxation of the superlattice in VASP (128 atoms): 932 s on 60 vCPUs (Intel Xeon)."]}